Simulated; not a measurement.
{"formula": "Ni3Zn3Ge", "space_group": "R-3m", "property": "orbital make-up of the electronic states", "method": {"name": "r²SCAN, with Löwdin's projections of the states", "program": "our DFT code", "known_error": "In our tests on 61 crystals, our DFT code and VASP agreed within 0.05 eV on a centre and 1 point on a share nine times in ten, but another choice of orbitals often changes a share by 10 to 60% of itself, and typically moves a centre by 0.1 eV, or by 0.3 for an early metal's d and 0.7 for a metal's p."}, "notes": ["Our DFT code projects the states on free atoms' orbitals, made orthogonal by Löwdin's method, and our own script averages over energy, so counts and shares are approximate.", "A shell's centre is the mean energy of the middle 80% of its filled states, over all its element's atoms, and its marks are the means around their 10% and 90% points. Its count includes its share of the bonds, so a formally empty shell has one too.", "In our tests against measurement (in arXiv:1505.05245 and arXiv:2007.11150), r²SCAN put the d states of Zn and Cd 1.6 to 3.2 eV too high.", "Energies are from the Fermi level, and states are counted down to −12 eV, or −17 for Zn 3d, Ge 4s and Ge 4p. A shell may have gaps between its marks, so its centre is a mean and needn't be a level. Weight in a distant band can pull a mark far out, and the centre too.", "Densities of states are of both spins, and are converged to about 5%, except beside narrow peaks and in dips. Those at the Fermi level are averaged over about 0.1 eV, so beside a steep edge they take in its tail.", "The rest of the states lies in shells that aren't named, such as most elements' outer s, or in no orbital, as between the atoms. Most metals' empty p shells aren't projected on, so their neighbours' counts and shares take in part of that weight."], "structure": {"cell": {"a": 7.956, "c": 4.965}, "sites": [["Ni", "9d", 0.5, 0, 0.5], ["Zn", "9e", 0.5, 0, 0], ["Ge", "3a", 0, 0, 0]], "relaxed_in": "r²SCAN", "starting_structure": "a calculated one from the Alexandria database"}, "values": {"filled_shells": {"Ni 3d": {"electrons_per_atom": 9.0, "centre_eV": -2.12, "lower_mark_eV": -3.8, "upper_mark_eV": -1.1}, "Zn 3d": {"electrons_per_atom": 10.0, "centre_eV": -7.57, "lower_mark_eV": -8.0, "upper_mark_eV": -7.0}, "Ge 4s": {"electrons_per_atom": 1.6, "centre_eV": -9.57, "lower_mark_eV": -11.3, "upper_mark_eV": -4.3}, "Ge 4p": {"electrons_per_atom": 3.4, "centre_eV": -4.42, "lower_mark_eV": -7.8, "upper_mark_eV": -1.1}}, "states_at_the_fermi_level_per_eV_per_atom": 0.43, "mean_states_per_eV_per_atom_in_ranges_from_the_fermi_level": {"−1.5 to 0 eV": 0.73, "−0.3 to 0 eV": 0.47, "0 to 0.3 eV": 0.45, "0 to 1.5 eV": 0.33}, "shares_at_the_fermi_level_percent": {"Ni 3d": 52, "Ge 4p": 15, "Ge 4s": 2, "Zn 3d": 1, "the rest": 31}, "states_at_the_fermi_level_per_eV_per_atom_of_its_element": {"Ni 3d": 0.52, "Zn 3d": 0.009, "Ge 4s": 0.06, "Ge 4p": 0.44}}, "ground_state": {"method": "r²SCAN", "program": "our DFT code", "energy_above_hull_meV_per_atom": 52, "magnetic_order": "none"}, "notes_on_the_results": {"notes": ["Within 1.5 eV of the Fermi level the density of states, per eV and atom and averaged over about 0.1 eV, is highest (2.48) at −1.45 eV. It stays above half of that from −2.68 to −1.27 eV, which reaches beyond those 1.5 eV. Within 1.5 eV of the Fermi level it is lowest (0.23) at +1.45 eV."]}, "run_times": {"this_property": ["Our DFT code, r²SCAN single point with density of states (7 atoms, 9×9×9 k-mesh, 16×16×16 k-mesh for the density of states): 13 s on 16 vCPUs (AMD EPYC)."]}}